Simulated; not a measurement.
{"formula": "ZnAlAsSe", "space_group": "R3m", "property": "orbital make-up of the electronic states", "method": {"name": "r²SCAN, with Löwdin's projections of the states", "program": "our DFT code", "known_error": "In our tests on 61 crystals, our DFT code and VASP agreed within 0.05 eV on a centre and 1 point on a share nine times in ten, but another choice of orbitals often changes a share by 10 to 60% of itself, and typically moves a centre by 0.1 eV, or by 0.3 for an early metal's d and 0.7 for a metal's p."}, "notes": ["Our DFT code projects the states on free atoms' orbitals, made orthogonal by Löwdin's method, and our own script averages over energy, so counts and shares are approximate.", "A shell's centre is the mean energy of the middle 80% of its filled states, over all its element's atoms, and its marks are the means around their 10% and 90% points. Its count includes its share of the bonds, so a formally empty shell has one too.", "In our tests against measurement (in arXiv:1505.05245 and arXiv:2007.11150), r²SCAN put the d states of Zn and Cd 1.6 to 3.2 eV too high.", "Energies are from the valence-band top, and states are counted down to −17 eV. A shell may have gaps between its marks, so its centre is a mean and needn't be a level. Weight in a distant band can pull a mark far out, and the centre too.", "The shares of the highest filled and the lowest empty state are means over any states that are degenerate with them. Those within 0.3 eV can differ, since a flatter band nearby can outweigh that state.", "These states are calculated without spin–orbit coupling, which would split Se 4p.", "The remaining notes are on the crystal's structure and ground state.", "The gap in r²SCAN is typically 20 to 30% too narrow, by our tests."], "caution": "Some of these results are doubtful; see the notes after them.", "structure": {"cell": {"a": 4.011, "c": 19.63}, "sites": [["Zn", "3a", 0, 0, 0], ["Al", "3a", 0, 0, 0.496], ["As", "3a", 0, 0, 0.1234], ["Se", "3a", 0, 0, 0.6205]], "relaxed_in": "r²SCAN", "starting_structure": "a calculated one, made by putting other elements into a structure from the Materials Project or the Crystallography Open Database and relaxing it with the learned potential PET-OMat"}, "values": {"filled_shells": {"Zn 3d": {"electrons_per_atom": 10.0, "centre_eV": -6.63, "lower_mark_eV": -6.8, "upper_mark_eV": -6.3}, "Al 3p": {"electrons_per_atom": 1.7, "centre_eV": null, "lower_mark_eV": null, "upper_mark_eV": -1.1}, "As 4s": {"electrons_per_atom": 1.5, "centre_eV": -10.52, "lower_mark_eV": -11.2, "upper_mark_eV": -7.0}, "As 4p": {"electrons_per_atom": 4.1, "centre_eV": -2.2, "lower_mark_eV": -5.1, "upper_mark_eV": -0.7}, "Se 4p": {"electrons_per_atom": 5.0, "centre_eV": -2.93, "lower_mark_eV": -5.5, "upper_mark_eV": -1.0}}, "shares_within_0.3_eV_of_the_valence_band_top_percent": {"As 4p": 63, "Se 4p": 24, "Al 3p": 9, "Zn 3d": 2, "the rest": 3}, "shares_within_0.3_eV_of_the_conduction_band_bottom_percent": {"Al 3p": 7, "As 4s": 6, "Se 4p": 4, "As 4p": 3, "the rest": 80}, "shares_of_the_highest_filled_state_percent": {"As 4p": 67, "Se 4p": 21, "Al 3p": 8, "Zn 3d": 2, "the rest": 2}, "shares_of_the_lowest_empty_state_percent": {"As 4s": 8, "Al 3p": 6, "As 4p": 1, "the rest": 85}}, "ground_state": {"method": "r²SCAN", "program": "our DFT code", "energy_above_hull_meV_per_atom": 1, "magnetic_order": "none"}, "notes_on_the_results": {"notes": ["Part of Al 3p lies far down, among the s bands, which pull its lower mark down to −11.7 eV, and can pull its centre too, which comes out at −4.74 eV, so neither is given as a value.", "The rest of the states lies in shells that aren't named, such as most elements' outer s, or in no orbital, as between the atoms. At the conduction-band bottom it is so large that the named shells are a poor description. Most metals' empty p shells aren't projected on, so their neighbours' counts and shares take in part of that weight."]}, "run_times": {"this_property": ["Our DFT code, r²SCAN single point with density of states (4 atoms, 8×8×8 k-mesh, 16×16×16 k-mesh for the density of states): 17 s on 4 vCPUs (AMD EPYC)."]}}